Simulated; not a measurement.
{"formula": "Sc2PtGa3", "space_group": "Fmmm", "property": "orbital make-up of the electronic states", "method": {"name": "r²SCAN, with Löwdin's projections of the states", "program": "our DFT code", "known_error": "In our tests on 61 crystals, our DFT code and VASP agreed within 0.05 eV on a centre and 1 point on a share nine times in ten, but another choice of orbitals often changes a share by 10 to 60% of itself, and typically moves a centre by 0.1 eV, or by 0.3 for an early metal's d and 0.7 for a metal's p."}, "notes": ["Our DFT code projects the states on free atoms' orbitals, made orthogonal by Löwdin's method, and our own script averages over energy, so counts and shares are approximate.", "A shell's centre is the mean energy of the middle 80% of its filled states, over all its element's atoms, and its marks are the means around their 10% and 90% points. Its count includes its share of the bonds, so a formally empty shell has one too.", "Energies are from the Fermi level, and states are counted down to −12 eV, or −17 for Sc 3d, Ga 4s and Ga 4p. A shell may have gaps between its marks, so its centre is a mean and needn't be a level. Weight in a distant band can pull a mark far out, and the centre too.", "Densities of states are of both spins, and are converged to about 5%, except beside narrow peaks and in dips. Those at the Fermi level are averaged over about 0.1 eV, so beside a steep edge they take in its tail.", "The rest of the states lies in shells that aren't named, such as most elements' outer s, or in no orbital, as between the atoms. Most metals' empty p shells aren't projected on, so their neighbours' counts and shares take in part of that weight.", "The d shell of Sc is wide enough to take in part of the neighbours' states, so its weight in the filled states and at the Fermi level can be too high.", "These states are calculated without spin–orbit coupling, which would split Pt 5d."], "values": {"filled_shells": {"Sc 3d": {"electrons_per_atom": 1.8, "centre_eV": -2.3, "lower_mark_eV": -6.3, "upper_mark_eV": -0.3}, "Pt 5d": {"electrons_per_atom": 8.9, "centre_eV": -3.82, "lower_mark_eV": -5.1, "upper_mark_eV": -2.3}, "Ga 4s": {"electrons_per_atom": 1.1, "centre_eV": -7.22, "lower_mark_eV": -9.7, "upper_mark_eV": -2.7}, "Ga 4p": {"electrons_per_atom": 2.4, "centre_eV": -3.41, "lower_mark_eV": -7.6, "upper_mark_eV": -0.8}}, "states_at_the_fermi_level_per_eV_per_atom": 0.45, "mean_states_per_eV_per_atom_in_ranges_from_the_fermi_level": {"−1.5 to 0 eV": 0.42, "−0.3 to 0 eV": 0.42, "0 to 0.3 eV": 0.53, "0 to 1.5 eV": 0.51}, "shares_at_the_fermi_level_percent": {"Sc 3d": 56, "Ga 4p": 28, "Pt 5d": 8, "Ga 4s": 1, "the rest": 6}, "states_at_the_fermi_level_per_eV_per_atom_of_its_element": {"Sc 3d": 0.76, "Pt 5d": 0.23, "Ga 4s": 0.011, "Ga 4p": 0.25}}, "structure": {"cell": {"a": 6.488, "b": 8.61, "c": 14.982}, "sites": [["Sc", "8f", 0.25, 0.25, 0.25], ["Sc", "8g", 0.246, 0, 0], ["Pt", "8i", 0, 0, 0.1675], ["Ga", "8i", 0, 0, 0.3338], ["Ga", "16m", 0, 0.249, 0.083]], "relaxed_in": "r²SCAN", "starting_structure": "a calculated one from the Alexandria database"}, "ground_state": {"method": "r²SCAN", "program": "our DFT code", "energy_above_hull_meV_per_atom": 61, "magnetic_order": "none"}, "notes_on_the_results": {"notes": ["Within 1.5 eV of the Fermi level the density of states, per eV and atom and averaged over about 0.1 eV, is highest (0.74) at the upper end of that range. Within 1.5 eV of the Fermi level it is lowest (0.31) at −0.65 eV."]}, "run_times": {"this_property": ["Our DFT code, r²SCAN single point with density of states (12 atoms, 7×7×7 k-mesh, 14×14×14 k-mesh for the density of states): 58 s on 16 vCPUs (AMD EPYC)."]}}